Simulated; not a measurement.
{"formula": "Ni4Ge3Si", "space_group": "Pm", "property": "surface energy and work function", "of": {"face": "(1 0 0)", "terminations": ["half a plane of Ge, with Ni at 1.00 Å beneath it as cut", "half a plane of Ge, with Ge at 0.65 Å and 2 Ni at 1.66 Å beneath it as cut"]}, "method": {"name": "r²SCAN on a slab", "program": "dft", "known_error": "In our r²SCAN tests, work functions were 0.2 eV too low on average and up to 0.7 (37 faces of 16 crystals), and five elements' mean surface energies within 21% of measurement; compounds' are untested."}, "notes": ["The slab has no spin, so any moment that Ni would take up at the face is left out.", "The surface stress is rough: in our test on one face of a metal, it went from 0.8 to 1.9 N/m with the mesh and the thickness.", "The cut leaves half of one plane on each side, and a face that ends in a whole plane can have very different values.", "The cut breaks 30.6 Ni–Ge (2.32 to 2.53 Å), 10.2 Ni–Ni (2.77 to 2.81 Å) and 5.1 Ge–Ge (2.81 Å) bonds per nm², for the two new faces together.", "The slab's two sides differ, so its energy and stress are their means, and any pair of numbers is in the order of the terminations.", "The slab is bare and stoichiometric. A learned potential (PET-OMat) chose its cut and starting positions, from which r²SCAN relaxed it, with its middle held. A reconstruction may have been missed, and no other thickness was tried."], "caution": "Some of these results are doubtful; see the notes after them.", "values": {"mean_surface_energy_J_per_m2": 1.82, "work_function_eV": [4.77, 4.8], "mean_tensile_surface_stress_averaged_over_directions_N_per_m": 2.6, "outer_atoms_move_out_from_slab_middle_A": [{"Ge": -0.01}, {"Ge": 0.08}]}, "structure": {"cell": {"a": 5.279, "b": 3.407, "c": 5.758, "beta": 90.02}, "sites": [["Ni", "1a", 0, 0, 0], ["Ni", "1a", 0.4822, 0, 0.1147], ["Ni", "1b", 0.0057, 0.5, 0.6059], ["Ni", "1b", 0.4982, 0.5, 0.4858], ["Ge", "1a", 0.3107, 0, 0.7153], ["Ge", "1a", 0.811, 0, 0.3833], ["Ge", "1b", 0.6883, 0.5, 0.8887], ["Si", "1b", 0.1854, 0.5, 0.2183]], "relaxed_in": "r²SCAN", "starting_structure": "a calculated one from the Open Quantum Materials Database", "slab": {"atoms": 48, "thickness_A": 15.8, "surface_cell": {"a": 6.69, "b": 6.69, "gamma": 61.2}}}, "ground_state": {"method": "r²SCAN", "program": "dft", "energy_above_hull_meV_per_atom": 21, "magnetic_order": "none"}, "notes_on_the_results": {"notes": ["Relaxing forms new Ni–Ge bonds of 2.46 Å in place of severed ones.", "It moves Ge atoms by up to 1.1 Å, so the values are of a face that has rearranged, and may no longer end as it was cut.", "Another cut of this face gives 1.93 J/m², as the mean of its two sides."]}, "run_times": {"this_property": ["The learned potential PET-OMat, first guess at the structure, which DFT may not use (8 atoms): 14 s on 4 vCPUs (AMD EPYC).", "The learned potential PET-OMat, screening and relaxations of candidate slabs, 4 runs (at most 112 atoms): from 57 s (1 face) to 5.3 min (14 faces) on 16 vCPUs, summing to 8.8 min.", "r²SCAN relaxation in a fixed cell, 5 runs (cell with vacuum): from 32 s (24 atoms, 55 k-points, 4 steps) to 2.3 min (48 atoms, 42 k-points, 5 steps) on 16 vCPUs (AMD EPYC), summing to 7.0 min.", "r²SCAN single point, 10 runs: from 24 s (8 atoms, 1,904 k-points) to 2.7 min (48 atoms, 88 k-points, cell with vacuum) on 16 vCPUs, summing to 12 min.", "Together these used 7.3 vCPU-hours.", "These runs were for 5 cuts of its faces together."]}}